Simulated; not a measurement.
{"material": "Cu(111) on Ru-ended RuSi(111) (caesium chloride structure)", "family": "metal films on silicides and a germanide", "design": {"metal": "Cu(111)", "substrate": "RuSi(111):Ru"}, "interface": "Cu(111) on Ru-ended RuSi(111) (caesium chloride structure)", "metal_structure": "fcc", "model": "A clean film on a clean face, at 0 K. It is strained to a common cell with at least six of its atoms to a layer, and never to a smaller one or a multiple of that, even where the two lattices match, so it usually meets the face at many different sites. The work of adhesion is the work to part them, or twice the metal's surface energy if that is less. The contact angle follows from it by the Young–Dupré equation.", "method": "r²SCAN+rVV10 with PAW at 450 eV, in the DFT code. The learned potential PET-MAD searched for the face's reconstruction and the film's placing, and DFT relaxed the lowest that it found, with the ceramic's lower half held and the film's outer layers rigid. There is no dipole correction. Each material's crystal and surface energy, and an insulator's band edges, were calculated once beforehand, and aren't among this design's timed runs.", "check_against_measurements": {"summary": "No measurement of wetting was found for these crystals, so the values are unchecked. On insulating oxides and halides, the same method's changes were 0.73 J/m² off, against 0.84 for predicting none.", "properties": {}}, "warnings": ["This face's ending names its highest atoms, or an ionic crystal's highest cation, which needn't make up its whole outer plane."], "work_of_adhesion_J_per_m2": 3.1, "work_to_part_J_per_m2": 3.1, "work_to_part_before_sides_relax_J_per_m2": 3.42, "work_to_part_by_PET_MAD_J_per_m2": 2.65, "given_back_as_sides_relax_J_per_m2": {"film": 0.26, "ceramic": 0.06}, "contact_angle_degrees": 48, "metal_surface_energy_J_per_m2": 1.85, "ceramic_surface_energy_mean_of_both_faces_J_per_m2": 2.55, "first_layer_above_highest_ceramic_atom_angstrom": 2.02, "first_layer_to_nearest_ceramic_atom": {"Cu–Ru": {"least_angstrom": 2.38, "mean_angstrom": 2.57, "film_atoms": 19, "film_atoms_near_the_least": 16, "near_means_within_angstrom": 0.35}, "Cu–Si": {"least_angstrom": 2.53, "mean_angstrom": 2.99, "film_atoms": 19, "film_atoms_near_the_least": 9, "near_means_within_angstrom": 0.35}}, "in_the_top_angstrom_of_a_cell_of_the_bare_face": "1 Ru and 1 Si", "area_angstrom2": 102.5, "film_principal_strains": [-0.0086, -0.0086], "angle_as_laid_between_film_shortest_in_plane_bond_and_face_shortest_repeat_degrees": 17.5, "k_mesh": [3, 3, 1], "crystals": ["RuSi is indexed in Pm-3m, with a = 2.908 Å, as DFT relaxed it. It started from the Materials Project's entry mp-381, which PET-MAD relaxed first."], "structure_relaxed_by_PET_MAD": {"cell_angstrom": [[-10.282, 3.562, 0.0], [2.056, -10.685, 0.0], [0.0, 0.0, 26.663]], "elements": ["Ru", "Ru", "Ru", "Ru", "Ru", "Ru", "Ru", "Si", "Si", "Si", "Si", "Si", "Si", "Si", "Ru", "Ru", "Ru", "Ru", "Ru", "Ru", "Ru", "Si", "Si", "Si", "Si", "Si", "Si", "Si", "Ru", "Ru", "Ru", "Ru", "Ru", "Ru", "Ru", "Si", "Si", "Si", "Si", "Si", "Si", "Si", "Ru", "Ru", "Ru", "Ru", "Ru", "Ru", "Ru", "Si", "Si", "Si", "Si", "Si", "Si", "Si", "Ru", "Ru", "Ru", "Ru", "Ru", "Ru", "Ru", "Si", "Si", "Si", "Si", "Si", "Si", "Si", "Cu", "Cu", "Cu", "Cu", "Cu", "Cu", "Cu", "Cu", "Cu", "Cu", "Cu", "Cu", "Cu", "Cu", "Cu", "Cu", "Cu", "Cu", "Cu", "Cu", "Cu", "Cu", "Cu", "Cu", "Cu", "Cu", "Cu", "Cu", "Cu", "Cu", "Cu", "Cu", "Cu", "Cu", "Cu", "Cu", "Cu", "Cu", "Cu", "Cu", "Cu", "Cu", "Cu", "Cu", "Cu", "Cu", "Cu", "Cu", "Cu", "Cu", "Cu", "Cu", "Cu", "Cu", "Cu", "Cu", "Cu", "Cu", "Cu", "Cu", "Cu", "Cu", "Cu", "Cu", "Cu", "Cu", "Cu", "Cu", "Cu", "Cu", "Cu", "Cu", "Cu", "Cu", "Cu", "Cu"], "positions_angstrom": [[0.06, -9.512, 12.849], [-2.093, -5.979, 12.852], [-4.116, -2.378, 12.848], [-6.207, -5.91, 12.855], [-8.243, -2.32, 12.848], [-0.004, -2.428, 12.852], [-6.128, 1.204, 12.859], [-4.154, -7.117, 12.264], [-6.195, -3.522, 12.389], [-8.2, 0.031, 12.266], [-0.0, -7.124, 12.41], [-2.085, -3.601, 12.394], [-4.066, -0.001, 12.398], [0.016, -0.044, 12.273], [-2.028, -8.327, 11.195], [-4.122, -4.751, 11.194], [-6.166, -1.179, 11.194], [-8.226, -4.717, 11.193], [-0.028, -4.77, 11.19], [-2.053, -1.197, 11.194], [-8.226, 2.374, 11.239], [0.007, -9.498, 10.464], [-2.06, -5.946, 10.465], [-4.113, -2.375, 10.463], [-6.179, -5.913, 10.462], [-8.232, -2.369, 10.463], [-0.017, -2.395, 10.461], [-6.145, 1.183, 10.463], [-4.118, -7.134, 9.589], [-6.168, -3.554, 9.564], [-8.232, 0.01, 9.589], [-0.001, -7.125, 9.557], [-2.064, -3.565, 9.564], [-4.107, -0.004, 9.564], [0.01, 0.001, 9.589], [-2.056, -8.311, 8.771], [-4.113, -4.749, 8.771], [-6.169, -1.187, 8.771], [-8.225, -4.749, 8.771], [0.0, -4.749, 8.771], [-2.056, -1.187, 8.771], [-8.225, 2.374, 8.771], [0.0, -9.498, 7.965], [-2.056, -5.936, 7.965], [-4.113, -2.374, 7.965], [-6.169, -5.936, 7.965], [-8.225, -2.374, 7.965], [0.0, -2.374, 7.965], [-6.169, 1.187, 7.965], [-4.112, -7.124, 7.002], [-6.169, -3.562, 7.002], [-8.225, -0.0, 7.002], [0.0, -7.124, 7.002], [-2.056, -3.562, 7.002], [-4.112, -0.0, 7.002], [-10.282, 3.562, 7.002], [-2.056, -8.311, 6.351], [-4.112, -4.749, 6.351], [-6.169, -1.188, 6.351], [-8.225, -4.749, 6.351], [0.0, -4.749, 6.351], [-2.056, -1.188, 6.351], [-8.225, 2.374, 6.351], [0.0, -9.498, 5.5], [-2.056, -5.936, 5.5], [-4.112, -2.375, 5.5], [-6.169, -5.936, 5.5], [-8.225, -2.375, 5.5], [0.0, -2.375, 5.5], [-6.169, 1.187, 5.5], [-15.44, 0.11, 14.927], [-9.38, -2.475, 15.043], [-7.482, -4.186, 14.683], [-5.639, -5.91, 15.189], [-13.585, -1.493, 14.918], [-11.682, -3.254, 15.065], [-9.854, -4.853, 15.039], [-8.052, -6.617, 14.733], [-6.186, -8.296, 14.152], [-4.419, -9.935, 15.191], [-14.099, -3.934, 14.725], [-12.267, -5.639, 14.67], [-10.425, -7.382, 14.948], [-8.52, -8.981, 15.174], [-8.753, -0.05, 14.737], [-6.903, -1.704, 14.937], [-12.814, -8.022, 14.905], [-12.942, 0.896, 14.931], [-11.155, -0.766, 14.692], [-15.816, 1.543, 17.014], [-9.773, -1.059, 16.988], [-7.913, -2.8, 16.986], [-6.091, -4.453, 17.056], [-13.992, -0.149, 17.012], [-12.129, -1.814, 16.991], [-10.302, -3.526, 17.109], [-8.433, -5.219, 16.987], [-6.674, -6.939, 17.039], [-4.796, -8.521, 17.036], [-14.48, -2.586, 17.068], [-12.709, -4.302, 16.995], [-10.87, -5.957, 16.989], [-9.024, -7.616, 17.069], [-7.104, -9.358, 17.027], [-7.402, -0.374, 17.073], [-13.213, -6.712, 17.051], [-11.386, -8.407, 17.016], [-11.605, 0.59, 17.053], [-5.974, -0.65, 19.107], [-10.195, 0.288, 19.107], [-8.355, -1.4, 19.107], [-6.515, -3.087, 19.107], [-14.416, 1.225, 19.107], [-12.576, -0.462, 19.107], [-10.736, -2.15, 19.107], [-8.896, -3.837, 19.107], [-7.057, -5.524, 19.107], [-5.217, -7.211, 19.107], [-14.957, -1.212, 19.107], [-13.117, -2.899, 19.107], [-11.278, -4.586, 19.107], [-9.438, -6.274, 19.107], [-7.598, -7.961, 19.107], [-5.758, -9.648, 19.107], [-13.659, -5.336, 19.107], [-11.819, -7.023, 19.107], [-9.979, -8.71, 19.107], [-15.39, 0.162, 21.163], [-9.329, -2.462, 21.163], [-7.49, -4.149, 21.163], [-5.65, -5.836, 21.163], [-13.55, -1.525, 21.163], [-11.71, -3.212, 21.163], [-9.871, -4.899, 21.163], [-8.031, -6.586, 21.163], [-6.191, -8.273, 21.163], [-4.351, -9.96, 21.163], [-14.092, -3.962, 21.163], [-12.252, -5.649, 21.163], [-10.412, -7.336, 21.163], [-8.572, -9.023, 21.163], [-8.788, -0.025, 21.163], [-6.948, -1.712, 21.163], [-12.793, -8.086, 21.163], [-13.009, 0.912, 21.163], [-11.169, -0.775, 21.163]]}, "structure_relaxed_by_DFT": {"cell_angstrom": [[-10.282, 3.562, 0.0], [2.056, -10.685, 0.0], [0.0, 0.0, 26.663]], "elements": ["Ru", "Ru", "Ru", "Ru", "Ru", "Ru", "Ru", "Si", "Si", "Si", "Si", "Si", "Si", "Si", "Ru", "Ru", "Ru", "Ru", "Ru", "Ru", "Ru", "Si", "Si", "Si", "Si", "Si", "Si", "Si", "Ru", "Ru", "Ru", "Ru", "Ru", "Ru", "Ru", "Si", "Si", "Si", "Si", "Si", "Si", "Si", "Ru", "Ru", "Ru", "Ru", "Ru", "Ru", "Ru", "Si", "Si", "Si", "Si", "Si", "Si", "Si", "Ru", "Ru", "Ru", "Ru", "Ru", "Ru", "Ru", "Si", "Si", "Si", "Si", "Si", "Si", "Si", "Cu", "Cu", "Cu", "Cu", "Cu", "Cu", "Cu", "Cu", "Cu", "Cu", "Cu", "Cu", "Cu", "Cu", "Cu", "Cu", "Cu", "Cu", "Cu", "Cu", "Cu", "Cu", "Cu", "Cu", "Cu", "Cu", "Cu", "Cu", "Cu", "Cu", "Cu", "Cu", "Cu", "Cu", "Cu", "Cu", "Cu", "Cu", "Cu", "Cu", "Cu", "Cu", "Cu", "Cu", "Cu", "Cu", "Cu", "Cu", "Cu", "Cu", "Cu", "Cu", "Cu", "Cu", "Cu", "Cu", "Cu", "Cu", "Cu", "Cu", "Cu", "Cu", "Cu", "Cu", "Cu", "Cu", "Cu", "Cu", "Cu", "Cu", "Cu", "Cu", "Cu", "Cu", "Cu", "Cu"], "positions_angstrom": [[0.042, -9.495, 12.822], [-2.076, -5.971, 12.822], [-4.116, -2.374, 12.818], [-6.219, -5.922, 12.82], [-8.248, -2.338, 12.821], [0.015, -2.423, 12.819], [-6.136, 1.226, 12.822], [-4.143, -7.106, 12.203], [-6.192, -3.531, 12.298], [-8.196, 0.02, 12.207], [0.001, -7.123, 12.223], [-2.072, -3.593, 12.304], [-4.078, 0.006, 12.303], [0.002, -0.035, 12.209], [-2.038, -8.321, 11.169], [-4.123, -4.753, 11.179], [-6.168, -1.174, 11.179], [-8.225, -4.727, 11.168], [-0.019, -4.76, 11.167], [-2.048, -1.194, 11.179], [-8.225, 2.376, 11.202], [0.003, -9.5, 10.433], [-2.06, -5.937, 10.433], [-4.113, -2.373, 10.433], [-6.172, -5.921, 10.431], [-8.225, -2.37, 10.432], [-0.012, -2.384, 10.431], [-6.155, 1.183, 10.432], [-4.116, -7.13, 9.587], [-6.164, -3.554, 9.575], [-8.23, 0.008, 9.588], [-0.001, -7.124, 9.562], [-2.065, -3.56, 9.574], [-4.109, -0.007, 9.574], [0.008, -0.0, 9.588], [-2.056, -8.311, 8.771], [-4.113, -4.749, 8.771], [-6.169, -1.187, 8.771], [-8.225, -4.749, 8.771], [0.0, -4.749, 8.771], [-2.056, -1.187, 8.771], [-8.225, 2.374, 8.771], [0.0, -9.498, 7.965], [-2.056, -5.936, 7.965], [-4.113, -2.374, 7.965], [-6.169, -5.936, 7.965], [-8.225, -2.374, 7.965], [0.0, -2.374, 7.965], [-6.169, 1.187, 7.965], [-4.112, -7.124, 7.002], [-6.169, -3.562, 7.002], [-8.225, -0.0, 7.002], [0.0, -7.124, 7.002], [-2.056, -3.562, 7.002], [-4.112, -0.0, 7.002], [-10.282, 3.562, 7.002], [-2.056, -8.311, 6.351], [-4.112, -4.749, 6.351], [-6.169, -1.188, 6.351], [-8.225, -4.749, 6.351], [0.0, -4.749, 6.351], [-2.056, -1.188, 6.351], [-8.225, 2.374, 6.351], [0.0, -9.498, 5.5], [-2.056, -5.936, 5.5], [-4.112, -2.375, 5.5], [-6.169, -5.936, 5.5], [-8.225, -2.375, 5.5], [0.0, -2.375, 5.5], [-6.169, 1.187, 5.5], [-15.425, 0.106, 14.873], [-9.369, -2.488, 14.998], [-7.474, -4.187, 14.651], [-5.619, -5.899, 15.124], [-13.57, -1.495, 14.877], [-11.671, -3.252, 15.012], [-9.858, -4.86, 14.995], [-8.063, -6.613, 14.684], [-6.184, -8.292, 14.285], [-4.403, -9.966, 15.124], [-14.08, -3.932, 14.68], [-12.264, -5.652, 14.644], [-10.43, -7.386, 14.898], [-8.536, -8.984, 15.114], [-8.748, -0.066, 14.69], [-6.897, -1.722, 14.89], [-12.809, -8.038, 14.858], [-12.944, 0.893, 14.877], [-11.151, -0.769, 14.65], [-15.806, 1.536, 16.951], [-9.769, -1.066, 16.925], [-7.91, -2.801, 16.93], [-6.089, -4.461, 16.986], [-13.99, -0.152, 16.95], [-12.13, -1.827, 16.932], [-10.298, -3.533, 17.046], [-8.429, -5.226, 16.923], [-6.663, -6.945, 16.955], [-4.793, -8.536, 16.954], [-14.48, -2.595, 17.002], [-12.702, -4.308, 16.928], [-10.859, -5.966, 16.931], [-9.019, -7.624, 17.003], [-7.106, -9.362, 16.95], [-7.396, -0.38, 17.005], [-13.207, -6.716, 16.983], [-11.383, -8.42, 16.953], [-11.599, 0.58, 16.985], [-5.971, -0.657, 19.027], [-10.192, 0.28, 19.027], [-8.352, -1.407, 19.027], [-6.512, -3.094, 19.027], [-14.412, 1.217, 19.027], [-12.573, -0.47, 19.027], [-10.733, -2.157, 19.027], [-8.893, -3.844, 19.027], [-7.053, -5.531, 19.027], [-5.213, -7.218, 19.027], [-14.954, -1.22, 19.027], [-13.114, -2.907, 19.027], [-11.274, -4.594, 19.027], [-9.434, -6.281, 19.027], [-7.594, -7.968, 19.027], [-5.754, -9.655, 19.027], [-13.655, -5.344, 19.027], [-11.815, -7.031, 19.027], [-9.975, -8.718, 19.027], [-15.386, 0.155, 21.083], [-9.326, -2.469, 21.083], [-7.486, -4.156, 21.083], [-5.646, -5.844, 21.083], [-13.547, -1.532, 21.083], [-11.707, -3.219, 21.083], [-9.867, -4.906, 21.083], [-8.027, -6.594, 21.083], [-6.187, -8.281, 21.083], [-4.347, -9.968, 21.083], [-14.088, -3.969, 21.083], [-12.248, -5.656, 21.083], [-10.408, -7.343, 21.083], [-8.568, -9.03, 21.083], [-8.785, -0.032, 21.083], [-6.945, -1.72, 21.083], [-12.789, -8.093, 21.083], [-13.006, 0.905, 21.083], [-11.166, -0.782, 21.083]]}, "run_times": ["search of a film's placings with PET-MAD (146 atoms): 154 s on 16 vCPUs (AMD EPYC).", "r²SCAN+rVV10 relaxation of a slab, 5 runs (70 to 146 atoms): 26 to 1,515 s each on 16 vCPUs (AMD EPYC)."]}